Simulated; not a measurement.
{"formula": "FrCu2BrCl2", "space_group": "P2_1/m", "property": "orbital make-up of the electronic states", "method": {"name": "r²SCAN+rVV10, with Löwdin's projections of the states", "program": "our DFT code", "known_error": "In our tests on 61 crystals, our DFT code and VASP agreed within 0.05 eV on a centre and 1 point on a share nine times in ten, but another choice of orbitals often changes a share by 10 to 60% of itself, and typically moves a centre by 0.1 eV, or by 0.3 for an early metal's d and 0.7 for a metal's p."}, "notes": ["Our DFT code projects the states on free atoms' orbitals, made orthogonal by Löwdin's method, and our own script averages over energy, so counts and shares are approximate.", "A shell's centre is the mean energy of the middle 80% of its filled states, over all its element's atoms, and its marks are the means around their 10% and 90% points. Its count includes its share of the bonds, so a formally empty shell has one too.", "Energies are from the valence-band top, and states are counted down to −12 eV, or −17 for Br 4p and Cl 3p. A shell may have gaps between its marks, so its centre is a mean and needn't be a level. Weight in a distant band can pull a mark far out, and the centre too.", "The shares of the highest filled and the lowest empty state are means over any states that are degenerate with them. Those within 0.3 eV can differ, since a flatter band nearby can outweigh that state.", "These states are calculated without spin–orbit coupling, which would split Br 4p.", "The remaining notes are on the crystal's structure and ground state.", "Nearly all the compounds of Fr from which the hull is built are copies of like elements' compounds, so a missing competing phase is likelier than usual.", "r²SCAN binds monovalent Cu in halides too weakly against divalent Cu and the metal, by 0.3 to 0.5 eV for each Cu atom in our tests against measurement. So it makes the real CuCl, CuBr and CuI unstable, and halides with less Cu too stable.", "r²SCAN+rVV10 puts Cu's and Ag's filled d levels too high, so such a compound's gap is typically 1 to 2 eV too narrow, and can close."], "caution": "Some of these results are doubtful; see the notes after them.", "values": {"filled_shells": {"Cu 3d": {"electrons_per_atom": 9.9, "centre_eV": -1.07, "lower_mark_eV": -3.1, "upper_mark_eV": -0.3}, "Br 4p": {"electrons_per_atom": 5.5, "centre_eV": -4.14, "lower_mark_eV": -5.6, "upper_mark_eV": -0.8}, "Cl 3p": {"electrons_per_atom": 5.7, "centre_eV": -3.87, "lower_mark_eV": -5.3, "upper_mark_eV": -1.5}}, "shares_within_0.3_eV_of_the_valence_band_top_percent": {"Cu 3d": 75, "Cl 3p": 13, "Br 4p": 10, "the rest": 2}, "shares_within_0.3_eV_of_the_conduction_band_bottom_percent": {"Br 4p": 9, "Cl 3p": 5, "Cu 3d": 2, "the rest": 84}, "shares_of_the_highest_filled_state_percent": {"Cu 3d": 66, "Br 4p": 22, "Cl 3p": 11, "the rest": 1}, "shares_of_the_lowest_empty_state_percent": {"Br 4p": 7, "Cl 3p": 4, "Cu 3d": 3, "the rest": 86}}, "structure": {"cell": {"a": 7.575, "b": 5.806, "c": 7.485, "beta": 107.1}, "sites": [["Fr", "2e", 0.1619, 0.25, 0.3243], ["Cu", "4f", 0.3723, 0.4741, 0.845], ["Br", "2e", 0.658, 0.25, 0.8901], ["Cl", "2e", 0.1122, 0.25, 0.8082], ["Cl", "2e", 0.6581, 0.25, 0.3842]], "relaxed_in": "r²SCAN+rVV10", "starting_structure": "a guess, made by putting other elements into another crystal's structure, with its cell estimated from like compounds, by learned potentials and a fit to DFT's volumes"}, "ground_state": {"method": "r²SCAN+rVV10", "program": "our DFT code", "energy_above_hull_meV_per_atom": 5, "magnetic_order": "none"}, "notes_on_the_results": {"notes": ["The rest of the states lies in shells that aren't named, such as most elements' outer s, or in no orbital, as between the atoms. At the conduction-band bottom it is so large that the named shells are a poor description. Most metals' empty p shells aren't projected on, so their neighbours' counts and shares take in part of that weight."]}, "run_times": {"this_property": ["Our DFT code, r²SCAN+rVV10 single point with density of states (12 atoms, 80 k-points, 640-point k-mesh for the density of states): 2.2 min on 16 vCPUs (Intel Xeon)."]}}